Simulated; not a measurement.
{"formula": "Mg16MoAl12", "space_group": "R3m", "property": "magnetic ground state among collinear orders", "method": {"name": "r²SCAN", "program": "dft", "known_error": "On metals with no moment on V to Ni or in an f shell in our tests, it told rightly whether a magnet has a net moment or is an antiferromagnet in 4 of 7, gave moments to 7 of 18 that have no magnetic order, and made weak magnets' moments several times too large. Its competing phases and elements may have used any of our builds. Put on one zero, their energies agreed within 0.13 meV per atom in nine of ten, but about one magnetic run in fifty ended in another state."}, "notes": ["The moments are spins alone, and a site's is that within a sphere whose radius is about 0.4 of its atom's shortest bond."], "caution": "Some of these results are doubtful; see the notes after them.", "values": {"magnetic_order": "ferromagnetic", "kind_of_order_is_decided_in_this_method": true, "net_moment_μB_per_formula_unit": 0.79, "magnetisation_T": 0.016, "site_moments_μB": {"Mo": 0.58}, "spin_polarisation_at_fermi_level_percent": -5, "list_of_orders": [{"order": "spins opposed in 1/3 of the Mo–Mo pairs at 8.89 Å (0.4 μB on Mo)", "energy_meV_per_magnetic_atom": -0.9}, {"order": "no moments", "energy_meV_per_magnetic_atom": 0}]}, "structure": {"cell": {"a": 14.441, "c": 9.273}, "sites": [["Mg", "3a", 0, 0, 0], ["Mg", "9b", 0.0959, 0.9041, 0.4955], ["Mg", "9b", 0.1188, 0.8812, 0.8921], ["Mg", "9b", 0.2017, 0.7983, 0.1218], ["Mg", "18c", 0.0401, 0.3599, 0.3668], ["Mo", "3a", 0, 0, 0.2964], ["Al", "9b", 0.2072, 0.7928, 0.6106], ["Al", "9b", 0.2703, 0.7297, 0.38], ["Al", "18c", 0.0008, 0.1812, 0.1896]], "relaxed_in": "r²SCAN", "starting_structure": "a calculated one from the Alexandria database"}, "ground_state": {"method": "r²SCAN", "program": "dft", "energy_above_hull_meV_per_atom": 77}, "notes_on_the_results": {"notes": ["By their coarse meshes of k-points, the list's energies can be several meV off.", "The polarisation is averaged over about 0.1 eV, and is negative since it favours the minority spin.", "DFT often gives a metal weak moments that the real one lacks, so this one's may not be real.", "This is the lowest state found from five collinear starts. The list's distances and energies, per Mo, are from rougher runs with fewer k-points, on the structure relaxed from parallel spins. With the full k-points, and relaxed only where that promised a gain, the best other state lies 4.4 meV per Mo higher."]}}